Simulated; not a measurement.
{"formula": "Ta2NbS6", "space_group": "C2/m", "property": "magnetic ground state among collinear orders", "method": {"name": "r²SCAN+rVV10", "program": "dft", "known_error": "On metals with no moment on V to Ni or in an f shell in our tests, it told rightly whether a magnet has a net moment or is an antiferromagnet in 4 of 7, gave moments to 7 of 18 that have no magnetic order, and made weak magnets' moments several times too large. Its competing phases and elements may have used any of our builds. Put on one zero, their energies agreed within 0.13 meV per atom in nine of ten, but about one magnetic run in fifty ended in another state."}, "notes": ["The values leave out spin–orbit coupling."], "structure": {"cell": {"a": 15.726, "b": 3.374, "c": 7.167, "beta": 108.56}, "sites": [["Ta", "4i", 0.344, 0, 0.6858], ["Nb", "2a", 0, 0, 0], ["S", "4i", 0.1675, 0, 0.0775], ["S", "4i", 0.1719, 0, 0.5752], ["S", "4i", 0.5023, 0, 0.7453]], "relaxed_in": "r²SCAN+rVV10", "starting_structure": "a calculated one from the Alexandria database"}, "values": {"magnetic_order": "none", "kind_of_order_is_decided_in_this_method": true, "net_moment_μB_per_formula_unit": 0.0}, "ground_state": {"method": "r²SCAN+rVV10", "program": "dft", "energy_above_hull_meV_per_atom": 20}, "notes_on_the_results": {"notes": ["No lower state came from starting with parallel or opposed spins."]}}